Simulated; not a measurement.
{"material": "amorphous Hf₀.₇Nb₀.₃O₁.₈₄N₀.₂ on GaN", "family": "amorphous insulators on GaN and silicon carbide", "design": {"channel": "GaN", "host": "Hf", "guest": "Nb", "share": 0.3, "nitrogen": 0.1}, "what": "one cell of amorphous Hf₀.₇Nb₀.₃O₁.₈₄N₀.₂", "formula": "Hf23Nb10N6O62", "method": "Quenched from the melt with the learned potential PET-MAD, which also gave the vibrations, and relaxed with its cell in r²SCAN (our DFT code). The gap with vibrations is from one snapshot, so its difference from the gap at rest is noisy. A gap is at Γ. It passes over one filled level for every 20 anions, and up to as many empty ones that are spread over fewer than ten atoms. The optical permittivity is from r²SCAN in VASP.", "check_against_measurements": {"summary": "Barriers for holes were compared with 18 photoemission values from three groups, mostly of simple oxides on GaN. A change of insulator within one group's values was 0.63 eV off, against 1.03 eV for predicting no change, but among the metal oxides alone it was hardly better than predicting no change. Barriers for electrons failed the same check (1.6 eV off, no better than no change), and oxynitrides, the interface's own dipole and the other properties are unchecked.", "properties": {"barrier for holes": {"bar": "missed, with an error in a change of 0.63 eV, where 0.5 was allowed and predicting no change gives 1.03", "least_change_taken_as_resolved": "0.65 eV"}}, "failed": {"barrier for electrons": "an error in a change of 1.63 eV, against a bar of 0.50 and 1.60 for predicting no change"}}, "known_limit": "Against 12 measured cases on GaN and SiC, ten of this method's conduction edges were within about 0.8 eV, as often high as low. MgO's was about 3 eV too low, and that of an oxide of Al and Ti 1.5 eV too high. So a change in the barrier for electrons between insulators was no better than predicting none.", "caveats": ["By our own rule, a cell is partly crystallised if its cations' strongest Bragg peak is over half a perfect crystal's. Glassy ones have 0.15 to 0.4 of it, and some lie between.", "The hybrid's gaps of these glasses can miss those of real films by about 2 eV either way. Silica's is 9.9 eV against a measured 8.9 (Afanas'ev and Stesmans, 2000), and MgO's barriers on GaN are 2.3 eV for holes and 0.1 for electrons, against a measured 1.2 and 2.8 (Supardan and colleagues, 2019)."], "quench_ps": 13.8, "partly_crystallised": false, "density_g_cm3": 6.761, "optical_permittivity_zz": 4.111, "gap_ev": {"r2scan": 3.412, "hse06": 4.329, "dielectric_dependent_pbe0": 5.033, "dielectric_dependent_pbe0_with_vibrations": 5.129}, "cations": {"Hf": {"anions_around": 6.087, "median_bond_angstrom": 2.102}, "Nb": {"anions_around": 5.2, "median_bond_angstrom": 1.97}}, "largest_force_left_ev_angstrom": 0.033, "structure_from_learned_potential": {"lattice_angstrom": [[11.472, 0.0, 0.0], [0.0, 11.472, 0.0], [0.0, 0.0, 11.472]], "sites_fractional": [["O", 0.7889, 0.7805, 0.1576], ["Hf", 0.3634, 0.8924, 0.506], ["Hf", 0.7436, 0.3827, 0.6664], ["O", 0.0956, 0.3071, 0.8919], ["Hf", 0.4066, 0.6229, 0.6008], ["O", 0.0156, 0.8757, 0.6041], ["O", 0.6742, 0.0487, 0.323], ["Hf", 0.7544, 0.6033, 0.2368], ["O", 0.3568, 0.3334, 0.1382], ["O", 0.6588, 0.3587, 0.8145], ["Hf", 0.2, 0.5591, 0.2488], ["O", 0.1389, 0.7317, 0.2634], ["O", 0.2318, 0.1392, 0.9918], ["O", 0.906, 0.3973, 0.7388], ["O", 0.6973, 0.7262, 0.3533], ["Hf", 0.4767, 0.4661, 0.1279], ["O", 0.9017, 0.1536, 0.2784], ["O", 0.0622, 0.9288, 0.1857], ["Hf", 0.7206, 0.3827, 0.9895], ["O", 0.942, 0.063, 0.4946], ["N", 0.74, 0.1928, 0.005], ["Hf", 0.6898, 0.6197, 0.5035], ["N", 0.3592, 0.5916, 0.1936], ["O", 0.8943, 0.1744, 0.7993], ["N", 0.5304, 0.8471, 0.2456], ["O", 0.3615, 0.9888, 0.3454], ["O", 0.14, 0.5618, 0.4361], ["O", 0.3401, 0.7705, 0.3724], ["O", 0.7377, 0.7862, 0.5806], ["O", 0.3304, 0.3738, 0.9098], ["Nb", 0.8555, 0.0984, 0.94], ["Nb", 0.4034, 0.1681, 0.5703], ["Nb", 0.1394, 0.0102, 0.0364], ["O", 0.8509, 0.7039, 0.8099], ["O", 0.4515, 0.5593, 0.7505], ["O", 0.4901, 0.4022, 0.3075], ["O", 0.1254, 0.9228, 0.9165], ["Nb", 0.6895, 0.8976, 0.2451], ["O", 0.3206, 0.476, 0.561], ["Hf", 0.6591, 0.1734, 0.1748], ["O", 0.0547, 0.307, 0.4197], ["O", 0.2822, 0.2477, 0.4786], ["O", 0.5141, 0.619, 0.458], ["O", 0.7978, 0.5523, 0.6361], ["Nb", 0.6096, 0.9303, 0.9445], ["Hf", 0.7921, 0.1337, 0.4248], ["N", 0.6495, 0.9945, 0.1107], ["O", 0.1381, 0.0626, 0.3736], ["Hf", 0.8712, 0.8791, 0.5021], ["Hf", 0.1023, 0.0243, 0.5558], ["O", 0.1806, 0.8805, 0.4688], ["Hf", 0.816, 0.7479, 0.9747], ["Nb", 0.0544, 0.1897, 0.3101], ["O", 0.7821, 0.5763, 0.0349], ["Hf", 0.9655, 0.7827, 0.2282], ["O", 0.4931, 0.7993, 0.5973], ["O", 0.2511, 0.4062, 0.331], ["Nb", 0.9342, 0.58, 0.7485], ["O", 0.1513, 0.2301, 0.1894], ["O", 0.9348, 0.5959, 0.2249], ["N", 0.6226, 0.9644, 0.7755], ["O", 0.2784, 0.9472, 0.134], ["O", 0.459, 0.9615, 0.9913], ["Nb", 0.0319, 0.2734, 0.7541], ["Hf", 0.9709, 0.5303, 0.0577], ["O", 0.7371, 0.004, 0.5414], ["O", 0.7448, 0.2652, 0.5389], ["Hf", 0.4474, 0.9871, 0.1705], ["O", 0.6276, 0.3489, 0.1305], ["Hf", 0.4688, 0.4061, 0.8192], ["Hf", 0.1102, 0.7213, 0.5183], ["O", 0.4967, 0.2297, 0.4473], ["Hf", 0.4745, 0.6853, 0.2949], ["Hf", 0.2103, 0.8991, 0.2899], ["Hf", 0.2184, 0.3083, 0.0269], ["O", 0.964, 0.7467, 0.4196], ["O", 0.4381, 0.2577, 0.6964], ["O", 0.8864, 0.3825, 0.0393], ["O", 0.5891, 0.5896, 0.1873], ["Hf", 0.3731, 0.2754, 0.3092], ["O", 0.6084, 0.4547, 0.5772], ["O", 0.097, 0.1415, 0.686], ["Nb", 0.1876, 0.4085, 0.4966], ["O", 0.009, 0.5462, 0.8859], ["N", 0.7396, 0.503, 0.3817], ["O", 0.7156, 0.2593, 0.3182], ["O", 0.1132, 0.3729, 0.6395], ["Hf", 0.6272, 0.371, 0.4159], ["O", 0.8051, 0.9368, 0.939], ["O", 0.0487, 0.635, 0.6543], ["O", 0.8527, 0.9077, 0.3275], ["O", 0.1329, 0.4711, 0.1099], ["O", 0.4975, 0.0196, 0.5564], ["O", 0.9879, 0.0986, 0.0307], ["O", 0.2761, 0.7346, 0.5979], ["Nb", 0.6191, 0.9165, 0.6263], ["O", 0.4836, 0.1569, 0.2055], ["O", 0.2858, 0.0376, 0.5886], ["O", 0.6354, 0.7755, 0.9596], ["O", 0.5449, 0.4675, 0.9655], ["O", 0.9732, 0.7254, 0.0495]]}, "structure_after_r2scan": {"lattice_angstrom": [[11.729, -0.114, 0.004], [-0.114, 11.205, -0.222], [0.004, -0.222, 11.425]], "sites_fractional": [["O", 0.7855, 0.7786, 0.1612], ["Hf", 0.3649, 0.8939, 0.5047], ["Hf", 0.745, 0.385, 0.664], ["O", 0.1083, 0.3222, 0.888], ["Hf", 0.4062, 0.6302, 0.6053], ["O", 0.022, 0.8878, 0.6057], ["O", 0.6675, 0.0459, 0.3296], ["Hf", 0.7453, 0.601, 0.2335], ["O", 0.3508, 0.3131, 0.1463], ["O", 0.6582, 0.358, 0.8104], ["Hf", 0.2062, 0.559, 0.2512], ["O", 0.1351, 0.7289, 0.256], ["O", 0.2274, 0.1391, 0.9784], ["O", 0.9023, 0.3986, 0.7422], ["O", 0.6829, 0.7267, 0.3524], ["Hf", 0.4684, 0.4519, 0.1137], ["O", 0.8978, 0.1473, 0.2712], ["O", 0.0616, 0.933, 0.1916], ["Hf", 0.7205, 0.3811, 0.9846], ["O", 0.949, 0.0687, 0.4881], ["N", 0.7419, 0.1844, 0.0017], ["Hf", 0.6856, 0.6211, 0.5079], ["N", 0.3612, 0.582, 0.1897], ["O", 0.9022, 0.1717, 0.7975], ["N", 0.5247, 0.8418, 0.2458], ["O", 0.3618, 0.9876, 0.3462], ["O", 0.1403, 0.5643, 0.4366], ["O", 0.3393, 0.7619, 0.37], ["O", 0.7397, 0.7921, 0.5804], ["O", 0.3551, 0.3954, 0.9448], ["Nb", 0.8564, 0.0926, 0.9345], ["Nb", 0.4022, 0.1743, 0.5784], ["Nb", 0.1382, 0.0106, 0.0355], ["O", 0.8508, 0.7039, 0.81], ["O", 0.4554, 0.5709, 0.7541], ["O", 0.4925, 0.3971, 0.3045], ["O", 0.1284, 0.9076, 0.9224], ["Nb", 0.6816, 0.8924, 0.2499], ["O", 0.3118, 0.4835, 0.5696], ["Hf", 0.6572, 0.169, 0.1702], ["O", 0.0562, 0.3065, 0.4091], ["O", 0.2829, 0.2516, 0.4876], ["O", 0.5103, 0.6113, 0.4627], ["O", 0.8041, 0.5539, 0.6309], ["Nb", 0.61, 0.9209, 0.9435], ["Hf", 0.7957, 0.1316, 0.4186], ["N", 0.647, 0.9851, 0.112], ["O", 0.1465, 0.0693, 0.3694], ["Hf", 0.8757, 0.8855, 0.5082], ["Hf", 0.1083, 0.0337, 0.5494], ["O", 0.1844, 0.8842, 0.4654], ["Hf", 0.8135, 0.7434, 0.9763], ["Nb", 0.0496, 0.1818, 0.3004], ["O", 0.781, 0.5685, 0.0341], ["Hf", 0.9619, 0.7836, 0.2314], ["O", 0.4973, 0.8038, 0.5924], ["O", 0.2539, 0.4031, 0.3336], ["Nb", 0.9379, 0.5816, 0.7481], ["O", 0.1322, 0.2247, 0.1717], ["O", 0.9235, 0.5952, 0.2251], ["N", 0.6269, 0.9671, 0.7784], ["O", 0.2754, 0.9547, 0.1338], ["O", 0.4608, 0.9438, 0.9899], ["Nb", 0.0318, 0.2791, 0.7565], ["Hf", 0.9706, 0.527, 0.0595], ["O", 0.7441, 0.0129, 0.5478], ["O", 0.7473, 0.2668, 0.5326], ["Hf", 0.4461, 0.9791, 0.1679], ["O", 0.6187, 0.3379, 0.1174], ["Hf", 0.4771, 0.4192, 0.8251], ["Hf", 0.1121, 0.7273, 0.5231], ["O", 0.4947, 0.2333, 0.4554], ["Hf", 0.4765, 0.6758, 0.2976], ["Hf", 0.2104, 0.8982, 0.2869], ["Hf", 0.2196, 0.3097, 0.0301], ["O", 0.97, 0.7543, 0.4208], ["O", 0.4341, 0.2679, 0.7087], ["O", 0.8865, 0.3773, 0.0317], ["O", 0.5841, 0.577, 0.1849], ["Hf", 0.3764, 0.2715, 0.3156], ["O", 0.6124, 0.4562, 0.5789], ["O", 0.1042, 0.1505, 0.6859], ["Nb", 0.1854, 0.4096, 0.4967], ["O", 0.0075, 0.5516, 0.8876], ["N", 0.7334, 0.5056, 0.3808], ["O", 0.7179, 0.2585, 0.3126], ["O", 0.0996, 0.38, 0.6341], ["Hf", 0.6264, 0.3675, 0.4141], ["O", 0.8023, 0.9287, 0.9407], ["O", 0.0513, 0.6444, 0.6587], ["O", 0.8441, 0.9086, 0.336], ["O", 0.1303, 0.4708, 0.113], ["O", 0.4984, 0.0275, 0.563], ["O", 0.9862, 0.089, 0.0249], ["O", 0.279, 0.7447, 0.5972], ["Nb", 0.6218, 0.9253, 0.6247], ["O", 0.4868, 0.1506, 0.2089], ["O", 0.2885, 0.0419, 0.5908], ["O", 0.637, 0.7635, 0.9518], ["O", 0.5624, 0.4797, 0.9651], ["O", 0.9672, 0.7265, 0.0532]]}, "run_times": ["r²SCAN and HSE06 on the channel's crystal in our DFT code (4 atoms): 11 s on 16 vCPUs (Intel Xeon).", "melt, quench and vibrations of the glass with PET-MAD, 6 runs (101 atoms): 1,010 to 2,439 s each on 4 vCPUs (AMD EPYC, Intel Xeon).", "r²SCAN relaxation of the glass in our DFT code, 6 runs (101 atoms): 142 to 716 s each on 16 vCPUs (AMD EPYC, Intel Xeon).", "levels of the glass in our DFT code, once with HSE06 and twice with dielectric-dependent PBE0, 6 runs (101 atoms): 367 to 940 s each on 16 vCPUs (AMD EPYC, Intel Xeon).", "melt and quench of the insulator on the channel with PET-MAD, 10 runs (280 atoms): 668 to 1,831 s each on 16 vCPUs (AMD EPYC, Intel Xeon).", "r²SCAN relaxation of the stack in our DFT code, 10 runs (370 atoms): 425 to 1,279 s each on 16 vCPUs (Intel Xeon)."]}